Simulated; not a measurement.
{"formula": "ZrTi3Co2", "space_group": "Cmcm", "property": "orbital make-up of the electronic states", "method": {"name": "r²SCAN, with Löwdin's projections of the states", "program": "our DFT code", "known_error": "In our tests on 61 crystals, our DFT code and VASP agreed within 0.05 eV on a centre and 1 point on a share nine times in ten, but another choice of orbitals often changes a share by 10 to 60% of itself, and typically moves a centre by 0.1 eV, or by 0.3 for an early metal's d and 0.7 for a metal's p."}, "notes": ["Our DFT code projects the states on free atoms' orbitals, made orthogonal by Löwdin's method, and our own script averages over energy, so counts and shares are approximate.", "A shell's centre is the mean energy of the middle 80% of its filled states, over all its element's atoms, and its marks are the means around their 10% and 90% points. Its count includes its share of the bonds, so a formally empty shell has one too.", "Energies are from the Fermi level, and states are counted down to −12 eV, or −17 for Zr 4d and Ti 3d. A shell may have gaps between its marks, so its centre is a mean and needn't be a level. Weight in a distant band can pull a mark far out, and the centre too.", "Densities of states are of both spins, and are converged to about 5%, except beside narrow peaks and in dips. Those at the Fermi level are averaged over about 0.1 eV, so beside a steep edge they take in its tail.", "The rest of the states lies in shells that aren't named, such as most elements' outer s, or in no orbital, as between the atoms. Most metals' empty p shells aren't projected on, so their neighbours' counts and shares take in part of that weight.", "The remaining notes are on the crystal's structure and ground state.", "r²SCAN puts the magnetic metals Cr, Fe and Co too low in energy beside many of their compounds, so one that has been made can seem unstable, most of all where that element is among its competing phases."], "caution": "The crystal's structure or ground state is in some doubt; see the notes after the results.", "values": {"filled_shells": {"Zr 4d": {"electrons_per_atom": 3.2, "centre_eV": -1.8, "lower_mark_eV": -3.6, "upper_mark_eV": -0.4}, "Ti 3d": {"electrons_per_atom": 2.9, "centre_eV": -1.68, "lower_mark_eV": -3.3, "upper_mark_eV": -0.3}, "Co 3d": {"electrons_per_atom": 7.9, "centre_eV": -2.12, "lower_mark_eV": -3.2, "upper_mark_eV": -1.0}}, "states_at_the_fermi_level_per_eV_per_atom": 0.84, "mean_states_per_eV_per_atom_in_ranges_from_the_fermi_level": {"−1.5 to 0 eV": 1.19, "−0.3 to 0 eV": 0.96, "0 to 0.3 eV": 0.91, "0 to 1.5 eV": 1.22}, "shares_at_the_fermi_level_percent": {"Ti 3d": 55, "Co 3d": 19, "Zr 4d": 15, "the rest": 12}, "states_at_the_fermi_level_per_eV_per_atom_of_its_element": {"Zr 4d": 0.75, "Ti 3d": 0.92, "Co 3d": 0.47}}, "structure": {"cell": {"a": 8.908, "b": 8.003, "c": 5.264}, "sites": [["Zr", "4c", 0, 0.1094, 0.25], ["Ti", "4c", 0, 0.4618, 0.25], ["Ti", "8g", 0.17, 0.7677, 0.25], ["Co", "8e", 0.2616, 0, 0]], "relaxed_in": "r²SCAN", "starting_structure": "a calculated one from the Alexandria database"}, "ground_state": {"method": "r²SCAN", "program": "our DFT code", "energy_above_hull_meV_per_atom": 100, "magnetic_order": "ferrimagnetic"}, "notes_on_the_results": {"notes": ["Within 1.5 eV of the Fermi level the density of states, per eV and atom and averaged over about 0.1 eV, is highest (1.81) at −1.40 eV. Within 1.5 eV of the Fermi level it is lowest (0.84) at the Fermi level.", "The remaining notes are on the crystal's structure and ground state.", "DFT often gives a metal weak moments that the real one lacks, so this one's may not be real."]}, "run_times": {"this_property": ["Our DFT code, r²SCAN single point with density of states (12 atoms, 252 k-points, 1,573-point k-mesh for the density of states, spin-polarised): 68 s on 16 vCPUs (AMD EPYC)."]}}